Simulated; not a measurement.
{"formula": "HfTi2Zn9", "space_group": "R-3m", "property": "relaxed structure and formation energy", "method": {"name": "r²SCAN", "program": "dft", "known_error": "On alloys and other crystals with few anions or none in our tests, it missed measured formation enthalpies by 0.05 eV per atom and volumes by 1.5% on average. Its competing phases and elements may have used any of our builds. Put on one zero, their energies agreed within 0.13 meV per atom in nine of ten, but about one magnetic run in fifty ended in another state."}, "notes": ["A learned potential took the relaxation's first steps, and DFT finished it. No distortion of lower symmetry was looked for, except any that an order of spins or orbitals brings, so the crystal may be unstable against one.", "The values with spin–orbit coupling rest on a further run, with no atom moved and the spins started along c. All the others leave it out.", "The hull is built from a list of measured and predicted phases of these elements, in the same method. Most of those were relaxed by a learned potential and then loosely by DFT, which in a few left the potential's cell as it was.", "In our tests the cohesive energies of 22 transition metals missed by 0.4 eV per atom on average, and a compound carries its elements' errors in proportion.", "The states at the Fermi level are averaged over about 0.1 eV.", "A label such as Zn1 counts that element's sites, in the structure's order.", "The formation energy is relative to hcp Hf, ω-Ti (lower in r²SCAN than its usual form) and hcp Zn.", "Our list of phases has no other structure of this formula, so none was compared.", "r²SCAN can give a metal moments that are too large, or that the real one lacks, and can choose the wrong order."], "structure": {"cell": {"a": 5.042, "c": 24.401}, "sites": [["Hf", "3a", 0, 0, 0], ["Ti", "6c", 0, 0, 0.1453], ["Zn", "3b", 0, 0, 0.5], ["Zn", "6c", 0, 0, 0.3346], ["Zn", "18h", 0.1635, 0.8365, 0.2481]], "relaxed_in": "r²SCAN", "before_relaxation": {"source": "a calculated one from the Alexandria database", "space_group": "R-3m", "cell": {"a": 5.105, "c": 24.589}, "sites": [["Hf", "3a", 0, 0, 0], ["Ti", "6c", 0, 0, 0.1446], ["Zn", "3b", 0, 0, 0.5], ["Zn", "6c", 0, 0, 0.3348], ["Zn", "18h", 0.1631, 0.8369, 0.2475]]}}, "values": {"formation_energy_eV_per_atom": -0.208, "energy_above_hull_meV_per_atom": 33, "cohesive_energy_eV_per_atom": 2.62, "band_gap_eV": 0.0, "states_at_fermi_level_per_eV_per_atom": 0.37, "unenhanced_sommerfeld_coefficient_mJ_per_K2_per_mol_of_atoms": 0.88, "density_g_per_cm3": 8.0, "volume_Å3_per_atom": 14.92, "magnetic_order": "antiferromagnetic", "kind_of_order_is_decided_in_this_method": true, "net_moment_μB_per_formula_unit": 0.0, "formation_energy_with_spin_orbit_eV_per_atom": -0.207, "band_gap_with_spin_orbit_eV": 0.0, "states_at_fermi_level_with_spin_orbit_per_eV_per_atom": 0.38, "dimensions_of_bonding": 3, "is_polar": false, "nearest_neighbours_Å": {"Zn–Zn": 2.47, "Ti–Zn": 2.89, "Hf–Zn": 2.91}, "neighbours": {"Hf": "18 Zn (6 at 2.91 and 12 at 3.27 Å) and 2 Ti at 3.54 Å", "Ti": "12 Zn (3 at 2.89, 6 at 2.92 and 3 at 2.96 Å), 3 Ti at 3.09 Å and 1 Hf at 3.54 Å", "Zn1": "6 Zn at 2.48 Å and 6 Ti at 2.96 Å [icosahedron]", "Zn2": "9 Zn (3 at 2.53, 3 at 2.55 and 3 at 2.91 Å) and 3 Hf at 2.91 Å", "Zn3": "7 Zn at 2.47 to 2.57 Å, 3 Ti (1 at 2.89 and 2 at 2.92 Å) and 2 Hf at 3.27 Å [icosahedron]"}, "lowest_mixture_of_other_formulas": [{"formula": "TiZn2", "space_group": "P6_3/mmc", "share_of_atoms": 0.5, "formation_energy_eV_per_atom": -0.29, "structure_is_from": "the Materials Project"}, {"formula": "Hf6Zn23", "space_group": "Fm-3m", "share_of_atoms": 0.284, "formation_energy_eV_per_atom": -0.219, "structure_is_from": "Alexandria"}, {"formula": "Hf5Zn39", "space_group": "C2/m", "share_of_atoms": 0.216, "formation_energy_eV_per_atom": -0.155, "structure_is_by_analogy": true}], "energy_above_that_mixture_meV_per_atom": 33}, "run_times": {"relaxation_and_ground_state": ["The learned potential PET-MAD, first guess at the structure, which DFT may not use (12 atoms): 12 s on 4 vCPUs (AMD EPYC).", "r²SCAN single point, 3 runs (12 atoms): from 15 s (256 k-points, light settings) to 24 s (256 k-points, spin-polarised, light settings) on 4 vCPUs (Intel Xeon), summing to 55 s.", "r²SCAN single point, 10 runs (spin-polarised): from 13 s (12 atoms, 500 k-points) to 66 s (48 atoms, 64 k-points, light settings) on 16 vCPUs, summing to 5.1 min.", "r²SCAN relaxation, 2 runs (256 k-points, spin-polarised): 21 s (12 atoms, 5 steps) and 67 s (24 atoms, 4 steps) on 16 vCPUs.", "r²SCAN single point (12 atoms, 256 k-points, spin-polarised, light settings): 4.2 min on 4 vCPUs (Intel Xeon).", "r²SCAN single point with band energies (24 atoms, 256 k-points, bands at 88 k-points, spin-polarised): 58 s on 16 vCPUs (AMD EPYC).", "r²SCAN single point with density of states (24 atoms, 64 k-points, 512-point k-mesh for the density of states, spin-polarised): 27 s on 16 vCPUs (AMD EPYC).", "r²SCAN+SOC single point with density of states (24 atoms, 64 k-points, 512-point k-mesh for the density of states): 84 s on 16 vCPUs (AMD EPYC).", "Together these used 2.9 vCPU-hours."]}}